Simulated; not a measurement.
{"formula": "ThOSe", "space_group": "P4/nmm", "property": "point defect", "of": {"defect": "interstitial O"}, "method": {"name": "HSE06 supercell at one k-point, with the atoms held where r²SCAN left them after a search in PBEsol, and corrected for its size", "program": "VASP 6.6.1, with our DFT code for the band gap and the permittivities, and pydefect 0.10.1 for the correction"}, "notes": ["Charges from 0 to −2 were calculated, in a supercell of 48 atoms whose images lie 10.7 Å apart. There, at one mean-value k-point, away from Γ, VASP relaxed nine defect structures with PBEsol, and then, with r²SCAN, the best at each charge that the defect held. A relaxation stops, often at its first step in the second functional, once it is predicted to gain under 4 meV more in the first or 8 meV in the second, and that gain is counted. One that runs out of steps may have up to 50 meV left. The size correction (after Kumagai and Oba) uses a static permittivity of 22 to 26 by axis.", "Only its likeliest places were calculated, so a lower one may have been missed. Only the nearest neighbours are listed, so longer bonds may be left out.", "The remaining notes are on the crystal's structure and ground state.", "The gap in r²SCAN is typically 20 to 30% too narrow, by our tests.", "With spin–orbit coupling a gap in r²SCAN is usually too narrow, so it needn't be nearer the real one than the gap without."], "caution": "Some of these results are doubtful; see the notes after them.", "structure": {"origin_choice": 2, "cell": {"a": 4.038, "c": 7.071}, "sites": [["Th", "2c", 0.25, 0.25, 0.1876], ["O", "2a", 0.75, 0.25, 0], ["Se", "2c", 0.25, 0.25, 0.6384]], "relaxed_in": "r²SCAN", "starting_structure": "a measured one from the Crystallography Open Database"}, "values": {"host_band_gap_eV": 1.61, "stable_charges": [0], "further_charges_may_be_stable": true, "transition_levels": []}, "ground_state": {"method": "r²SCAN", "program": "our DFT code", "energy_above_hull_meV_per_atom": 0, "magnetic_order": "none"}, "notes_on_the_results": {"notes": ["VASP then ran HSE06 on three of the defect's structures and on the perfect cell, with the atoms held. Those are the states that were stable in r²SCAN or might become so, and the hybrid hasn't tested any other charge. The valence-band top is the perfect cell's highest level, moved by r²SCAN's step from its k-point to the true top, and the gap of 1.6 eV is HSE06's by our DFT code. These values leave out spin–orbit coupling, which narrows the ground state's gap by 0.20 eV.", "The defect is neutral at every Fermi level, with no level found in the gap. No positive state was found to be stable in the gap. No negative state was found to be stable in the gap (though the crossing (0/−2) lies only 0.09 eV inside the conduction band).", "Counting from the valence-band top, the study from r²SCAN's energies, in the same gap, has (0/−2) at 1.58 eV.", "At a charge of 0, it has 1 Se at 1.86 Å and 1 Th at 2.24 Å, and one Se atom has moved 0.7 Å away from it.", "Much of the conduction-band bottom lies on Th, whose 5f levels r²SCAN misplaces, so the defect's levels are less sure than usual. No run was made at a positive charge, since the search stops where PBEsol shows no level of the defect's own for more holes, so such a state isn't ruled out."], "on_the_method": {"known_error": "This sort of defect wasn't checked systematically, but donors' levels deeper than 0.1 eV were 0.3 eV from measured ones on average, and anion vacancies' 0.5 eV."}}, "run_times": {"this_property": ["Our DFT code, r²SCAN single point (6 atoms, 72 k-points): 6 s on 4 vCPUs (AMD EPYC).", "Our DFT code, HSE06 single point (6 atoms, 128 k-points): 35 s on 16 vCPUs (AMD EPYC).", "Our DFT code, r²SCAN single point with band energies (6 atoms, 144 k-points, bands at 4 k-points): 7 s on 4 vCPUs (AMD EPYC).", "Our DFT code, r²SCAN DFPT Γ-point phonons, permittivity and Born charges with their ground state (6 atoms, 192 k-points, further k-points of its own for the field's response): 34 s on 16 vCPUs (AMD EPYC).", "pydefect, finite-size charge corrections, 8 runs: 2 to 3 s each on 4 vCPUs, summing to 18 s.", "Its runs, timed or not, include those on the perfect crystal, and the semilocal search for the defect's structures."]}}